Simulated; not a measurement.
{"formula": "Li3BaSr2BiSb2", "space_group": "Amm2", "property": "refractive index and optical absorption", "method": {"name": "r²SCAN with spin–orbit coupling, by independent particles, with the shift that would give HSE06's gap without the coupling, and without excitons, local fields or phonons", "program": "dft", "known_error": "In our tests it missed 15 measured gaps of compounds of Tl, Pb or Bi by 0.4 eV on average, mostly too low, and eight refractive indices were 4% too high."}, "notes": ["Each transition is smeared by 0.1 eV, which limits how well an onset is placed.", "The remaining notes are on the crystal's structure and ground state.", "Without spin–orbit coupling, the gap in r²SCAN+rVV10 of a compound of Pb, Bi or Po can be far wider than the real one, as it is in PbTe and Bi₂Te₃.", "With spin–orbit coupling a gap in r²SCAN+rVV10 is usually too narrow, so it needn't be nearer the real one than the gap without."], "caution": "Some of these results are doubtful; see the notes after them.", "values": {"refractive_index_at_long_wavelengths": 3.02, "electronic_permittivity": 9.13, "refractive_index_at_589_nm": 4.02, "refractive_index_at_589_nm_by_polarisation": {"along a": 3.91, "along b": 4.09, "along c": 4.07}, "birefringence_at_long_wavelengths": 0.009, "birefringence_at_589_nm": 0.186, "abbe_number": null, "onset_of_direct_absorption_at_1_per_μm_eV": 1.64, "onset_above_band_gap_eV": 0.58, "onset_of_direct_absorption_at_10_per_μm_eV": 2.09, "direct_absorption_at_589_nm_per_μm": 11, "efficiency_of_an_ideal_solar_cell_0.5_μm_thick_by_direct_absorption_percent": 21.0}, "structure": {"cell": {"a": 4.838, "b": 13.983, "c": 7.932}, "sites": [["Li", "2a", 0, 0, 0], ["Li", "4d", 0, 0.1228, 0.3518], ["Ba", "2b", 0.5, 0, 0.6662], ["Sr", "4e", 0.5, 0.2127, 0.0227], ["Bi", "2b", 0.5, 0, 0.2262], ["Sb", "4d", 0, 0.1726, 0.7359]], "relaxed_in": "r²SCAN+rVV10", "starting_structure": "a calculated one from the Open Quantum Materials Database"}, "ground_state": {"method": "r²SCAN+rVV10", "program": "dft", "energy_above_hull_meV_per_atom": 42, "magnetic_order": "none"}, "notes_on_the_results": {"notes": ["Every transition is moved up by 0.17 eV, which without the coupling would make the least direct gap 1.36 eV, as in HSE06. The coupling narrows r²SCAN's least direct gap by 0.30 eV, to 0.89 eV, which the shift makes 1.06 eV. It narrows r²SCAN's band gap by 0.30 eV, and the same change turns the 1.36 eV in HSE06 into 1.06 eV.", "Direct absorption that is under 1 per μm, but can still matter in a thick piece, begins at the least direct gap of 1.06 eV.", "Some polarisation reaches 1 per μm at 1.43 eV, and at 1.71 eV all of them do, a spread of 0.28 eV. By axis, it is first reached at 1.43 eV along a, 1.71 eV along b and 1.71 eV along c.", "Up to 8 eV, the mean ε₂, smoothed by 0.1 eV, has a peak of 15 at 3.0 eV.", "Light of 589 nm lies above the direct gap, so the index there is the real part of a complex one, which we haven't tested and which can change fast with the wavelength. The mean index rises by 0.3390 from 656 to 486 nm, for an Abbe number of 8.9, which doesn't count, since the crystal absorbs at or near those wavelengths.", "Sunlight (AM1.5G) offers 45.1 mA/cm² above the band gap of 1.06 eV, of which a film 500 nm thick on a mirror, with no reflection at its front, absorbs 30.0. With only the radiative loss of a perfect absorber with that gap, a film's efficiency would be 21.0%.", "Without the coupling, by the same functional and shift, absorption would reach 1 per μm at 1.61 eV, which is 0.25 eV above its band gap of 1.36 eV; the spread between polarisations would be 0.45 eV; at 589 nm the absorption would be 6.3 per μm and the index 3.92; a film's efficiency would be 25.9%."]}, "run_times": {"this_property": ["r²SCAN single point, 2 runs (9 atoms): 14 s (45 k-points) and 14 s (144 k-points) on 4 vCPUs (Intel Xeon).", "r²SCAN single point with band energies, 2 runs (9 atoms, 45 k-points): 9 s (bands at 4 k-points) and 16 s (bands at 44 k-points) on 4 vCPUs (Intel Xeon).", "HSE06 single point with band energies (9 atoms, 60 k-points, bands at 2 k-points): 30 s on 16 vCPUs (Intel Xeon).", "r²SCAN+SOC single point with band energies (9 atoms, 45 k-points, with a search for the band edges over many further k-points): 17 s on 16 vCPUs (Intel Xeon).", "r²SCAN+SOC single point with independent-particle optics (9 atoms, 175 k-points, 4,725-point k-mesh for the optics, 210 bands): 20 min on 16 vCPUs (Intel Xeon).", "r²SCAN single point with independent-particle optics (9 atoms, 175 k-points, 4,725-point k-mesh for the optics, 105 bands): 2.0 min on 16 vCPUs (Intel Xeon).", "r²SCAN single point with independent-particle optics (9 atoms, 60 k-points, 105 bands, k·p interpolation between the k-points): 1.7 min on 4 vCPUs (Intel Xeon).", "Together these used 6.4 vCPU-hours."]}}